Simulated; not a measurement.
{"formula": "KLi4Cu3F12", "space_group": "Im-3", "property": "magnetic ordering temperature, exchange couplings and magnons", "method": {"name": "r²SCAN linear response, with a classical Monte Carlo", "program": "The DFT code and UppASD 6.0.2", "known_error": "Our tests had too few crystals with such spins to give its error, but a weak ferromagnet's temperature can be over ten times too high."}, "notes": ["These values belong to the calculated collinear order, which may well not be the real one, and another order would have others.", "The spins are turned slightly, with all the electrons free to relax, and the energy is mapped on E = −Σ J e·e over pairs of unit vectors, so a positive J favours parallel spins.", "The response is on a k-mesh of 512 points, with 212 empty bands and a smearing of 0.1 eV.", "The Curie–Weiss temperature is much rougher than an ordering temperature, and can have the wrong sign where couplings compete.", "The remaining notes are on the crystal's structure and ground state.", "Without a U, r²SCAN can turn an insulating oxide or halide with moments into a metal.", "r²SCAN can give a metal moments that are too large, or that the real one lacks, and can choose the wrong order."], "caution": "Some of these results are doubtful; see the notes after them.", "structure": {"cell": {"a": 7.452}, "sites": [["K", "2a", 0, 0, 0], ["Li", "8c", 0.25, 0.25, 0.25], ["Cu", "6b", 0, 0.5, 0.5], ["F", "24g", 0, 0.173, 0.3223]], "relaxed_in": "r²SCAN", "starting_structure": "a calculated one from the Alexandria database"}, "values": {"curie_temperature_K": null}, "ground_state": {"method": "r²SCAN", "program": "dft", "energy_above_hull_meV_per_atom": 28, "magnetic_order": "ferromagnetic", "kind_of_order_is_decided_in_this_method": false}, "notes_on_the_results": {"notes": ["This response gave KCuF₃ over four times its measured temperature, so for a fluoride with spins on Cu none of the figures below is given as a value.", "An oxide or a halide without a gap is often a false metal, whose couplings can be far from the real crystal's.", "In this calculation it is a metal. Its spins are Cu 0.66 μB, with what they induce around them.", "The chief couplings in meV, each with the first atom's number of such neighbours: Cu–Cu 0.00 (4 at 3.73 Å), −0.02 (8 at 6.45 Å), +0.05 (2 at 7.45 Å), 0.00 (4 at 7.45 Å).", "All of one atom's couplings add up to: Cu −0.12 meV. The model fades them out between 7 and 14 Å, and each sum is of the faded ones, though the chief couplings are given whole. Couplings that aren't listed change these sums markedly.", "Cooled in UppASD, the model ends in a spiral or canted state, 0.19 meV per spin below this order. In that state the Cu–Cu pairs at 5.27 Å that are parallel in this order have a mean cosine of −0.50, and the Cu–Cu pairs at 6.45 Å that are parallel in this order have a mean cosine of −1.00.", "In a classical Monte Carlo (UppASD) the cooled state orders at 0.82 K, against 1.0 K in mean field. That state isn't the collinear order that was calculated. Couplings from small turns may not hold so far from the calculated order, so they suggest only that turning some spins would lower it. Moments this small change their size as they turn, which the model leaves out, so the temperatures may be wrong by a factor of two or more. The Curie–Weiss temperature is −0.47 K.", "The remaining notes are on the crystal's structure and ground state.", "The magnetic order is undecided, since the lowest states are too close to rank with confidence.", "The ground state's Fermi level lies less than 0.1 eV above a gap of about 0.5 eV, with 2 electrons between them for every 20 atoms, and less than 0.1 eV below a gap of about 1.7 eV, with 1 hole between them for every 20 atoms. A functional without exact exchange, or a high symmetry, can spread out a carrier that the real crystal traps."]}, "run_times": {"this_property": ["r²SCAN single point with exchange couplings (20 atoms, 8×8×8 k-mesh, spin-polarised): 24 min on 16 vCPUs (Intel Xeon).", "UppASD, classical Heisenberg Monte Carlo temperature scan with the model's ground state (3 spins and 279 couplings per cell, supercells of some thousands of spins): 46 s on 16 vCPUs (AMD EPYC).", "Together these used 6.5 vCPU-hours."]}}